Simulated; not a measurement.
{"property": "core-level binding energies and their shifts (XPS)", "surface": "Mo(110), with half a layer of O in threefold hollows (2×1)", "species": "What this step leaves on the surface.", "step": "Dissociative adsorption, on Mo(110), with half a layer of O in threefold hollows (2×1): SiH₃(NiPr₂) dissociates at its bond to NiPr₂", "equation": "SiH₃(NiPr₂) → SiH₃* + NiPr₂*", "notation": "A star marks what is bound to the surface. NiPr₂ is diisopropylamido.", "molecules": ["SiH₃(NiPr₂), (diisopropylamino)silane (DIPAS)"], "structure_from": "r²SCAN+rVV10 in our DFT code relaxed it, after a search with a learned potential. In that functional the step's energy is -1.39 eV, where a negative one is downhill. That doesn't show that the step occurs, and the product may have lower forms.", "series": ["Core levels after a step on several surfaces: SiH₃(NiPr₂) dissociates at its bond to NiPr₂, changing the surface"], "slab": "The slab was cut from the bulk crystal, with 4 atomic layers. The lowest 2 are held at the bulk's places. Here its cell has 64 Mo, 8 O, Si, 17 H, 6 C and N in all, on 1.12 nm², which makes 0.89 of the added species per nm². The pattern of O is borrowed from W(110).", "definition": "A binding energy is the energy that takes one electron out of that atom's core shell, with the other electrons relaxed and the nuclei held, as in the main line of an X-ray photoelectron spectrum (XPS). It counts from the Fermi level. For a shift from a gas, the clean face's work function is added. A shift is this line less the other, so that a positive one is a higher binding energy. Its initial-state part is the change in the depth of the shell's Kohn–Sham level without a hole, and its final-state part is the rest, which is negative where the hole is better screened. Satellites, multiplets and vibrations are left out.", "method": "Plane-wave PAW DFT in VASP 6.6.1, in r²SCAN, RPBE and PBEsol, all on that one structure, with a cutoff of 450 eV, real-space projectors, Gaussian smearing of 0.15 eV, a Γ-centred 3×3 mesh, and the Coulomb kernel cut off across the vacuum. The PAW files are Mo_sv, O, Si_GW, H, C and N_GW. Each energy is the difference of two self-consistent total energies, with and without the hole (ΔSCF). The hole is spherical and has no spin, and the rest of the core is frozen. The runs have no spin. The electron goes to the Fermi level. Our own classical correction, for a charge and its mirror image with the calculated dipole, takes out the repulsion of the hole's periodic images. Charges are Bader's, from critic2, and count the hole's own. They're only a rough guide to a shift, since a hole makes its atom's basin swell, and the border between two atoms of one element moves easily. So a species' gain of Bader electrons overstates what the hole draws from the slab, most of all where its atom is bonded to the surface. A bond here is a distance within about 0.4 Å of the sum of two covalent radii. For H that is 0.3 Å, so a line's fragment may be named without an H that bridges to the surface.", "scale": "The calculation gives only differences, so each functional is made to match one measured line of each element, which no shift depends on: Si 2p3/2 at 107.1 eV in SiH4 gas (our estimate from the 107.3 eV that Ozaki et al., 2016 give for Si 2p, which we take for the doublet's centre); N 1s at 405.52 eV in NH3 gas (as given by Jana and Herbert, 2023); C 1s at 290.84 eV in CH4 gas (as given by Wang and Chong, 2025); Mo 3d5/2 at 227.9 eV from the Fermi level in molybdenum (as given by the X-Ray Data Booklet); O 1s at 539.9 eV in H2O gas (as given by Ozaki et al., 2016).", "known_errors": "Our lab check was on faces of metals, clean and with atoms or small molecules. r²SCAN missed 19 measured shifts of the substrate's own top atoms by 0.07 eV on average, or 20% of their mean size (RPBE by 0.06 eV and PBEsol by 0.06 eV), and by 0.1 at most, and had the right sign in 15 of the 15 of 0.2 eV or more. It missed 34 binding energies by 0.20 eV on average, or 0.05% (RPBE by 0.26 eV and PBEsol by 0.27 eV), and by 0.7 at most. In a change of those from one species or surface to another it missed by 0.29 eV, or 23% of the changes' mean size. That met our own marks. It had no case like this one, with such a species on this sort of substrate, so these values' errors may be larger. On the molecules by which we chose the PAW files, r²SCAN's shifts differed on average from those of all-electron PySCF, whose whole core relaxes, by 0.18 eV for Si (7%; 6 molecules; 0.11 eV in the final-state part alone), 0.04 eV for N (1%; 8 molecules; 0.02 eV in the final-state part alone), 0.05 eV for C (1%; 10 molecules; 0.03 eV in the final-state part alone), 0.17 eV for Mo (3%; 4 molecules; 0.04 eV in the final-state part alone) and 0.03 eV for O (2%; 8 molecules; 0.05 eV in the final-state part alone). In tests on Al, Cu or Ru, a line moved by 0.02 eV on average and 0.07 at most with the holes twice as far apart, at the same coverage (6 holes, in PBEsol); by 0.01 eV on average and 0.02 at most with a finer k-mesh (6 holes, in PBEsol); by 0.04 eV on average and 0.14 at most with a cutoff of 600 eV and exact projectors (6 holes, in r²SCAN). At the top of a tall species the holes' distance moved one by 0.11 eV. No thicker slab of a metal was tested. No shift of a surface species from a free molecule was checked against measurements, and such a one also has the error of the face's vacuum level. The lines are for this coverage, and include the field of the species in the other cells. In three PBEsol tests outside metals, a quarter of the coverage moved a line by 0.14 to 0.37 eV, or 14 to 27% of the species' change to the vacuum level. A line also depends on its structure: bonds 0.02 Å shorter moved one molecule's Hf 4f by 0.22 eV.", "substrate": {"about": "Its own lines are of a hole in a supercell of 64 atoms of the bulk crystal, at the slab's calculated lattice. The scales' crystals have lattices of their own, so even a pure metal's line can differ a little from the one that sets its scale.", "binding_energy_eV": {"Mo 3d5/2": {"r²SCAN": 227.9, "RPBE": 227.9, "PBEsol": 227.9}}, "clean_face's_work_function_eV": {"r²SCAN": 5.09, "RPBE": 4.9, "PBEsol": 5.16}, "work_function_with_the_species_in_r²SCAN_eV": 4.14}, "lines": [{"line": "Si 2p3/2", "atom": "Si1", "which_is": "Si in SiH3, bonded to 3 H, and to O of the surface", "atoms_like_it_with_itself": 1, "bond_lengths_ang": {"H": [1.48, 1.48, 1.48], "surface O": [1.67]}, "height_over_the_clean_face's_outermost_heavy_atom_ang": 1.9, "binding_energy_eV": {"r²SCAN": 101.41, "RPBE": 101.37, "PBEsol": 101.28}, "shifts": [{"from": "free SiH3(NiPr2)'s Si bonded to 3 H and N", "eV": {"r²SCAN": 0.09, "RPBE": -0.07, "PBEsol": 0.05}, "initial-state_part_in_r²SCAN_eV": 1.95, "final-state_part_in_r²SCAN_eV": -1.86}], "in_r²SCAN": {"bader_charge_without_and_with_the_hole_e": [2.75, 2.07], "species'_gain_of_bader_electrons_with_the_hole": 0.6, "correction_for_the_hole's_images_already_included_eV": -0.04}}, {"line": "N 1s", "atom": "N2", "which_is": "N in C6H14N, bonded to 2 C, and to 2 Mo of the surface", "atoms_like_it_with_itself": 1, "bond_lengths_ang": {"C": [1.49, 1.5], "surface Mo": [2.21, 2.28]}, "height_over_the_clean_face's_outermost_heavy_atom_ang": 0.9, "binding_energy_eV": {"r²SCAN": 397.71, "RPBE": 397.81, "PBEsol": 397.99}, "shifts": [{"from": "free SiH3(NiPr2)'s N bonded to 2 C and Si", "eV": {"r²SCAN": -0.82, "RPBE": -0.87, "PBEsol": -0.66}, "initial-state_part_in_r²SCAN_eV": 2.14, "final-state_part_in_r²SCAN_eV": -2.96}], "in_r²SCAN": {"bader_charge_without_and_with_the_hole_e": [-1.13, -1.15], "species'_gain_of_bader_electrons_with_the_hole": 0.61, "correction_for_the_hole's_images_already_included_eV": -0.02}}, {"line": "C 1s", "atom": "C3", "which_is": "C in C6H14N, bonded to H, N and 2 C", "atoms_like_it_with_itself": 1, "bond_lengths_ang": {"H": [1.1], "N": [1.5], "C": [1.53, 1.53]}, "height_over_the_clean_face's_outermost_heavy_atom_ang": 1.8, "binding_energy_eV": {"r²SCAN": 285.08, "RPBE": 285.11, "PBEsol": 285.14}, "shifts": [{"from": "free SiH3(NiPr2)'s C bonded to H, N and 2 C", "eV": {"r²SCAN": -1.18, "RPBE": -1.27, "PBEsol": -1.14}, "initial-state_part_in_r²SCAN_eV": 1.06, "final-state_part_in_r²SCAN_eV": -2.24}], "in_r²SCAN": {"bader_charge_without_and_with_the_hole_e": [0.33, -0.72], "species'_gain_of_bader_electrons_with_the_hole": 0.48, "correction_for_the_hole's_images_already_included_eV": -0.06}}, {"line": "C 1s", "atom": "C4", "which_is": "C in C6H14N, bonded to H, N and 2 C", "atoms_like_it_with_itself": 1, "bond_lengths_ang": {"H": [1.12], "N": [1.49], "C": [1.53, 1.54]}, "height_over_the_clean_face's_outermost_heavy_atom_ang": 1.6, "binding_energy_eV": {"r²SCAN": 285.19, "RPBE": 285.2, "PBEsol": 285.25}, "shifts": [{"from": "free SiH3(NiPr2)'s C bonded to H, N and 2 C", "eV": {"r²SCAN": -1.08, "RPBE": -1.18, "PBEsol": -1.03}, "initial-state_part_in_r²SCAN_eV": 1.49, "final-state_part_in_r²SCAN_eV": -2.57}], "in_r²SCAN": {"bader_charge_without_and_with_the_hole_e": [0.35, -0.69], "species'_gain_of_bader_electrons_with_the_hole": 0.51, "correction_for_the_hole's_images_already_included_eV": -0.04}}, {"line": "C 1s", "atom": "C5", "which_is": "C in C6H14N, bonded to 3 H and C", "atoms_like_it_with_itself": 4, "bond_lengths_ang": {"H": [1.08, 1.09, 1.09], "C": [1.53]}, "height_over_the_clean_face's_outermost_heavy_atom_ang": 2.4, "binding_energy_eV": {"r²SCAN": 284.25, "RPBE": 284.33, "PBEsol": 284.27}, "shifts": [{"from": "free SiH3(NiPr2)'s C bonded to 3 H and C", "eV": {"r²SCAN": -0.96, "RPBE": -1.03, "PBEsol": -0.91}, "initial-state_part_in_r²SCAN_eV": 0.82, "final-state_part_in_r²SCAN_eV": -1.78}], "in_r²SCAN": {"bader_charge_without_and_with_the_hole_e": [-0.05, -1.09], "species'_gain_of_bader_electrons_with_the_hole": 0.4, "range_of_the_like_atoms'_initial-state_shifts_from_this_one_eV": [-0.04, 0.1], "correction_for_the_hole's_images_already_included_eV": -0.11}}, {"line": "Mo 3d5/2", "atom": "Mo6", "which_is": "surface Mo bonded to O and 10 Mo, and to N of the species", "atoms_like_it_with_itself": 1, "bond_lengths_ang": {"O": [2.06], "Mo": "2.54 to 3.30", "species N": [2.21]}, "height_over_the_clean_face's_outermost_heavy_atom_ang": -0.9, "binding_energy_eV": {"r²SCAN": 228.24, "RPBE": 228.17, "PBEsol": 228.17}, "shifts": [{"from": "the substrate's own line", "eV": {"r²SCAN": 0.34, "RPBE": 0.28, "PBEsol": 0.27}, "initial-state_part_in_r²SCAN_eV": 0.45, "final-state_part_in_r²SCAN_eV": -0.11}], "in_r²SCAN": {"bader_charge_without_and_with_the_hole_e": [0.68, 0.24], "correction_for_the_hole's_images_already_included_eV": 0.0}}, {"line": "O 1s", "atom": "O7", "which_is": "surface O bonded to 3 Mo, and to Si of the species", "atoms_like_it_with_itself": 1, "bond_lengths_ang": {"Mo": [2.13, 2.21, 2.25], "species Si": [1.67]}, "height_over_the_clean_face's_outermost_heavy_atom_ang": 0.2, "binding_energy_eV": {"r²SCAN": 531.7, "RPBE": 531.69, "PBEsol": 531.88}, "in_r²SCAN": {"bader_charge_without_and_with_the_hole_e": [-1.45, -0.93], "correction_for_the_hole's_images_already_included_eV": -0.01}}, {"line": "Mo 3d5/2", "atom": "Mo8", "which_is": "surface Mo bonded to O, H and 10 Mo", "atoms_like_it_with_itself": 1, "bond_lengths_ang": {"O": [2.07], "H": [2.07], "Mo": "2.62 to 3.16"}, "height_over_the_clean_face's_outermost_heavy_atom_ang": -1.2, "binding_energy_eV": {"r²SCAN": 227.97, "RPBE": 227.94, "PBEsol": 227.94}, "shifts": [{"from": "the substrate's own line", "eV": {"r²SCAN": 0.08, "RPBE": 0.04, "PBEsol": 0.05}, "initial-state_part_in_r²SCAN_eV": 0.19, "final-state_part_in_r²SCAN_eV": -0.11}], "in_r²SCAN": {"bader_charge_without_and_with_the_hole_e": [0.38, -0.07], "correction_for_the_hole's_images_already_included_eV": 0.0}}, {"line": "Mo 3d5/2", "atom": "Mo9", "which_is": "surface Mo bonded to 2 O and 10 Mo, and to N of the species", "atoms_like_it_with_itself": 1, "bond_lengths_ang": {"O": [2.04, 2.08], "Mo": "2.54 to 3.30", "species N": [2.28]}, "height_over_the_clean_face's_outermost_heavy_atom_ang": -1.0, "binding_energy_eV": {"r²SCAN": 228.35, "RPBE": 228.31, "PBEsol": 228.3}, "shifts": [{"from": "the substrate's own line", "eV": {"r²SCAN": 0.46, "RPBE": 0.41, "PBEsol": 0.41}, "initial-state_part_in_r²SCAN_eV": 0.53, "final-state_part_in_r²SCAN_eV": -0.07}], "in_r²SCAN": {"bader_charge_without_and_with_the_hole_e": [0.88, 0.41], "correction_for_the_hole's_images_already_included_eV": 0.0}}], "agreement_of_the_functionals": {"shifts_whose_sign_they_agree_on": 6, "shifts_whose_sign_they_disagree_on": 0, "other_shifts_within_0.1_eV_of_zero_in_one_or_more": 2, "their_mean_span": "0.12 eV, or 19% of the shifts' mean size"}, "clean_face's_top_atoms'_binding_energies_in_r²SCAN_eV": ["O bonded to 3 Mo, 0.0 Å deep: 530.12", "Mo bonded to 2 O and 10 Mo, 1.1 Å deep: 228.29", "Mo bonded to O and 10 Mo, 1.2 Å deep: 228.05", "Mo bonded to 14 Mo, 3.4 Å deep: 228.01"], "structure": {"about": "In Å, with z along the outward normal. The atoms with lines are numbered, and the rest of the species and the slab's nearest atoms follow.", "cell_ang": [[10.891, 0.0, 0.0], [-3.63, 10.268, 0.0], [0.0, 0.0, 22.0]], "atoms": ["Si1 0.00 0.00 0.00", "N2 1.21 4.81 -1.00", "C3 1.41 3.65 -0.06", "C4 1.07 6.12 -0.30", "C5 2.25 6.57 0.54", "Mo6 2.43 4.63 -2.82", "O7 0.24 0.25 -1.64", "Mo8 1.53 7.24 -3.09", "Mo9 -0.10 4.55 -2.84", "H -0.37 -1.41 0.24", "H 1.27 0.34 0.70", "H -1.10 0.89 0.43", "C -0.23 6.39 0.50", "C 2.79 3.55 0.59", "C 0.33 3.51 1.01", "H 2.22 6.11 1.53", "H 3.21 6.36 0.08", "H 2.17 7.65 0.69", "H 0.98 6.87 -1.13", "H -0.08 6.22 1.56", "H -1.07 5.81 0.15", "H -0.49 7.45 0.38", "H 1.33 2.77 -0.71", "H 2.86 4.15 1.50", "H 3.60 3.85 -0.08", "H 2.97 2.51 0.86", "H -0.67 3.54 0.59", "H 0.47 2.54 1.50", "H 0.44 4.27 1.78", "O -1.64 5.51 -1.89", "O 3.97 5.54 -1.80", "O 3.00 8.08 -1.91", "O -0.74 2.84 -1.84", "Mo 1.65 -0.59 -3.00", "Mo -1.24 -0.45 -3.12", "Mo 0.69 1.97 -3.02", "O 4.77 2.92 -1.88", "Mo -1.09 7.12 -3.03", "O -2.49 8.05 -1.89", "Mo 2.52 8.44 -5.23", "Mo 0.72 5.84 -5.22", "Mo 3.32 2.10 -3.06", "Mo 0.61 9.80 -3.06", "Mo 1.60 3.33 -5.22", "Mo 5.28 4.55 -3.00", "Mo 3.45 5.87 -5.19", "Mo 4.38 7.10 -3.01", "Mo -1.12 3.29 -5.22", "Mo -3.02 4.67 -3.09", "Mo -0.20 8.45 -5.27", "Mo 3.48 9.69 -3.02", "Mo -2.10 2.09 -3.09", "Mo 4.33 3.32 -5.19"]}, "run_times": ["the ground state of a slab in VASP, in PBEsol and then RPBE and then r²SCAN (97 atoms): 3,642 s on 16 vCPUs (Intel Xeon).", "a core hole of a slab in VASP, in PBEsol and then RPBE and then r²SCAN, 9 runs (97 atoms): 3,258 to 5,368 s each on 16 vCPUs (AMD EPYC, Intel Xeon)."]}